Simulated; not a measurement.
{"formula": "RbTlSb", "space_group": "C2/m", "property": "Bader charges", "method": {"name": "r²SCAN+rVV10, with Bader's analysis of the density", "program": "our DFT code", "known_error": "In our tests on over 100 crystals, our DFT code's and VASP's mean charges of an element differed by 0.01 e in the median, and by about 0.3 e at most, in perchlorates, where our DFT code's match a calculation with all the electrons."}, "notes": ["A Bader charge is not an oxidation state: in a salt it's usually smaller, and in an alloy it also counts how the atoms share the space.", "Our own script averages the atoms' charges, and gives any maximum of the density on a bond between two like atoms of a non-metal or metalloid to those atoms.", "Electrons between the atoms, as in an electride, count as an atom's unless the density has a maximum there.", "The values leave out spin–orbit coupling."], "structure": {"cell": {"a": 12.744, "b": 5.14, "c": 8.587, "beta": 129.01}, "sites": [["Rb", "4i", 0.0635, 0, 0.3252], ["Tl", "4i", 0.3231, 0, 0.2233], ["Sb", "4i", 0.3521, 0, 0.8784]], "relaxed_in": "r²SCAN+rVV10", "starting_structure": "a calculated one from the Alexandria database"}, "values": {"mean_charges_e": {"Rb": 0.74, "Tl": -0.03, "Sb": -0.71}, "mean_basin_volumes_Å3": {"Rb": 29.2, "Tl": 37.4, "Sb": 42.7}}, "ground_state": {"method": "r²SCAN+rVV10", "program": "our DFT code", "energy_above_hull_meV_per_atom": 20, "magnetic_order": "none"}, "run_times": {"this_property": ["Our DFT code, r²SCAN+rVV10 single point with Bader charges (6 atoms, 400 k-points): 17 s on 16 vCPUs (Intel Xeon)."]}}